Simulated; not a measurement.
{"formula": "ZnTi4N3", "space_group": "P6_3/mmc", "property": "electron–phonon coupling and superconductivity", "method": {"name": "Harmonic phonons and their coupling to the electrons by linear response in r²SCAN, without spin–orbit coupling, and then the isotropic Eliashberg equations, with an assumed μ* of 0.13, the conventional value (arXiv:cond-mat/9604124), which we take at the phonons' root mean square energy", "program": "dft", "known_error": "In our tests on 39 superconductors it gave 0.3 to 5.5 times the measured transition temperature, and typically 1.3 times, on 20 its λ was typically 1.5 times the value inferred from experiment, and a few metals that hardly superconduct, or don't, got transitions of up to 12 K."}, "notes": ["The mesh of phonons stands for a supercell 12 Å wide. The electrons' smearing of 0.4 eV, with which the phonons were calculated, can hide a weak charge-density wave. For the sums over the Fermi surface, the phonons and their coupling were interpolated onto a much denser mesh.", "Spin fluctuations are left out, and if they are strong here they would lower the transition, or remove it.", "Our own script gets the gap at 0 K, which is Δ and not 2Δ, from the isotropic transition by Mitrović's fit, the coherence length from that gap, and the penetration depth from λ and the plasma energy, as means over directions for a crystal without defects."], "structure": {"cell": {"a": 2.993, "c": 23.133}, "sites": [["Zn", "2c", "1/3", "2/3", 0.25], ["Ti", "4e", 0, 0, 0.1547], ["Ti", "4f", "1/3", "2/3", 0.054], ["N", "2a", 0, 0, 0], ["N", "4f", "1/3", "2/3", 0.6065]], "relaxed_in": "r²SCAN", "starting_structure": "a calculated one from the Open Quantum Materials Database"}, "values": {"electron_phonon_coupling_lambda": 0.73, "lambda_by_the_element_that_moves": {"Zn": 0.34, "Ti": 0.3, "N": 0.08}, "three_lowest_branches_share_of_lambda_percent": 42, "most_strongly_coupled_share_of_the_zone_that_gives_half_of_lambda_percent": 31, "superconducting_temperature_K": 4.8, "superconducting_temperature_at_other_mu_star_K": {"0.10": 6.6, "0.16": 3.4}, "superconducting_temperature_anisotropic_K": 7.6, "superconducting_temperature_by_mcmillans_formula_K": 5.9, "superconducting_temperature_by_allen_and_dynes_formula_K": 6.1, "superconducting_gap_meV": 0.75, "gap_spread_percent": 150, "london_penetration_depth_nm": 83, "coherence_length_nm": 45, "sommerfeld_coefficient_with_phonon_enhancement_mJ_per_K2_per_mol_of_formula_units": 17, "states_of_both_spins_at_fermi_level_per_eV_per_atom": 0.53, "plasma_energy_eV": 3.1, "root_mean_square_fermi_speed_1e6_m_per_s": 0.28, "coupling_weighted_logarithmic_mean_phonon_energy_meV": 17, "coupling_weighted_root_mean_square_phonon_energy_meV": 31, "lambda_times_mean_square_phonon_energy_meV2": 710, "phonon_energy_below_which_half_of_lambda_lies_meV": 21, "highest_phonon_energy_meV": 76}, "ground_state": {"method": "r²SCAN", "program": "dft", "energy_above_hull_meV_per_atom": 26, "magnetic_order": "none"}, "notes_on_the_results": {"notes": ["The anisotropic transition temperature is from equations that let the gap vary over the Fermi surface, and follow the density of states away from the Fermi level. At a quarter of that temperature, the middle 90% of the states at the Fermi level have gaps of 0.44 to 1.79 meV, a spread of 154% of their mean.", "With an eighth of the points on the mesh for the Fermi surface, λ comes out within 1%, and the transition within 0.1 K. The density of states on the mesh for the Fermi surface is 6% above the converged one, so λ is probably about as much too high. The figure that is given for the states at the Fermi level is the converged one, and not the mesh's. The phonons' own mesh wasn't refined. At q = (0, 0, 0.5) and q = (0.5, 0, 0.5) in the reciprocal axes of the cell that is given, where a distortion would double the primitive cell, the phonons are merely interpolated, so an instability there could be missed."]}, "run_times": {"this_property": ["r²SCAN single point (16 atoms, 64 k-points): 11 s on 4 vCPUs (Intel Xeon).", "r²SCAN single point (16 atoms, 867 k-points): 10 s on 16 vCPUs (Intel Xeon).", "r²SCAN relaxation (16 atoms, 294 k-points, 4 steps): 12 s on 16 vCPUs (Intel Xeon).", "r²SCAN DFPT electron–phonon coupling with its ground state, Boltzmann resistivity and Eliashberg equations (16 atoms, 432 k-points, 16-point q-mesh, 8,192-point fine k- and q-mesh): 54 min on 60 vCPUs (Intel Xeon).", "Together these used 54 vCPU-hours."]}}